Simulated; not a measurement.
{"formula": "Pt", "space_group": "Fm-3m", "property": "the thermal expansion, the Grüneisen parameter, and the volume and bulk modulus when warm", "method": {"name": "quasi-harmonic phonons, starting from the crystal as relaxed in r²SCAN", "program": "The DFT code; the learned potential PET-OMAD; the learned potential PET-MAD; the learned potential PET-OMat", "settings": {"functional": "r2SCAN", "axes": false}, "run_in": "r²SCAN", "by_quantity": ["bulk modulus: r²SCAN, Reuss's bound at 300 K", "Grüneisen parameter, linear thermal expansion: r²SCAN, quasi-harmonic to first order, at 300 K", "heat capacity: r²SCAN, quasi-harmonic to first order, at constant pressure, with the electrons' part, if any, at 300 K", "mean linear thermal expansion: r²SCAN, quasi-harmonic to first order"], "in_general": "Phonons at a few wavevectors are calculated with the crystal pulled and pushed, after relaxing it in the chosen functional. Grüneisen's relation gives the expansion, at the volume of 0 K. Further anharmonicity and magnetic disorder are left out. For 50 simple crystals at 300 K, PBEsol and r²SCAN were typically 5–10% off measurement, and one time in ten a quarter off (Adachi, 2009; Corruccini and Gniewek, 1961; others). The DFT code gives the forces and stresses. Our own scripts take the compliance and the phonons by finite differences, and sum over the modes. Learned potentials, on structures that they relaxed, usually guide the choice of wavevectors and swelling.", "caveats": ["Learned potentials only chose its wavevectors and screened its stability.", "Here the full approximation takes each frequency as a straight line in the strain. In our test on seven cubic crystals, a fifth to a third of its rise over the first-order value came from that simplification.", "This first-order formula was chosen here over the full quasi-harmonic one because it matched measured expansions better, and this crystal may have been among those compared."]}, "structure": {"cell": {"a": 3.94}, "sites": [["Pt", "4a", 0, 0, 0]], "relaxed_in": "r²SCAN", "starting_structure": "a measured one from the Crystallography Open Database"}, "values": {"mean_linear_thermal_expansion_at_300_K_by_r²SCAN_in_10⁻⁶/K": 9.8, "mean_linear_thermal_expansion_from_300_to_1000_K_by_r²SCAN_in_10⁻⁶/K": 10.2, "mean_Grüneisen_parameter_at_300_K_by_r²SCAN": 2.85, "thermal_pressure_coefficient_at_300_K_by_r²SCAN_in_MPa/K": 7.83, "Reuss_bulk_modulus_at_300_K_by_r²SCAN_in_GPa": "258.5 (and 270.2 at 0 K without vibrations)", "heat_capacity_at_constant_pressure_at_300_K_by_r²SCAN_in_J/(K·mol_of_atoms)": 26.1, "volume_at_300_K_with_vibrations_by_r²SCAN_in_Å³_per_atom": "15.43 (and 15.29 without them)", "mean_linear_thermal_expansion_at_300_K_in_the_full_quasi-harmonic_approximation_by_r²SCAN_in_10⁻⁶/K": 10.6, "share_of_the_positive_part_of_the_expansion_at_300_K_that_modes_with_a_negative_Grüneisen_parameter_cancel_by_r²SCAN_in_%": 0}, "notes_on_the_results": {"notes": ["Thermal expansion, quasi-harmonic to first order, in the DFT code with r²SCAN. The phonons are frozen waves at 12 special wavevectors, in supercells of up to 6 atoms, with the crystal pulled and pushed by up to 0.8%. The wavevectors were chosen by the learned potentials PET-OMAD and PET-MAD, which give 9.1 and 13.4 × 10⁻⁶/K for the mean coefficient, on structures that the potentials relaxed and DFT didn't. In our tests such a set typically missed a denser one's mean coefficient by 1%, and one time in ten by 4%.", "At 300 K the mean linear coefficient is 9.8 × 10⁻⁶/K. The mean coefficient is 7.9 at 100 K, 9.4 at 200 K, 10.0 at 400 K, 10.1 at 500 K, 10.3 at 700 K, 10.5 at 1000 K and 10.7 at 1300 K, and averages 10.2 from 300 to 1000 K. The modes and the stiffness are kept as at 0 K, so a real crystal's coefficient usually rises further when hot.", "At 300 K the coefficient is the mean Grüneisen parameter, 2.85, times the heat capacity, 2.75 J/(K cm³), over three times the bulk modulus, 267.1 GPa by Reuss's bound, all at the volume that zero-point motion gives at 0 K. The first two multiply to the thermal pressure coefficient, by which the pressure rises at fixed volume: 7.83 MPa/K. The full quasi-harmonic approximation, which lets the crystal soften as it swells, gives 10.6 × 10⁻⁶/K, which is no surer. Here the full approximation takes each frequency as a straight line in the strain. In our test on seven cubic crystals, a fifth to a third of its rise over the first-order value came from that simplification.", "The lowest third of the modes, at 73 cm⁻¹ on average, have a Grüneisen parameter of 3.05, and add 3.4 × 10⁻⁶/K to the mean coefficient. For the middle third (112 cm⁻¹) those are 2.94 and 3.2, and for the highest (163 cm⁻¹) 2.78 and 3.0. In our test, a finer set of wavevectors typically moved such a parameter by under 0.1, but by up to 0.4, and a frequency by up to 6%. The electrons add 0.2 × 10⁻⁶/K to the mean coefficient. No mode at these wavevectors has a negative Grüneisen parameter.", "Zero-point motion changes the static crystal's volume by +0.24%, and warming to 300 K by a further +0.68%, which makes 15.43 Å³ per atom. That takes the bulk modulus from the static crystal's 270.2 GPa to 258.5. The heat capacity at 300 K is 25.4 J/(K·mol of atoms) at constant volume, and 26.1 at constant pressure. Of each, 1.2 is the electrons'.", "The calculated modes' frequencies follow, in cm⁻¹ at the volume of 0 K, with each one's Grüneisen parameter under an even pressure in brackets. At q = (1/6, 1/6, 1/6), which stands for 3.7% of the zone: 2 × 32 (3.26), 92 (2.89). At L, which stands for 1.9% of the zone: 2 × 91 (2.21), 191 (2.73). At q = (1/3, 0, 0), which stands for 3.7% of the zone: 2 × 48 (3.59), 97 (2.61). At q = (1/2, 1/6, 1/6), which stands for 11.1% of the zone: 65 (3.61), 80 (2.82), 150 (2.70). At q = (2/3, 1/3, 1/3), which stands for 14.8% of the zone: 99 (2.46), 103 (2.89), 179 (2.78). At q = (1/2, 1/2, 1/6), which stands for 11.1% of the zone: 80 (2.51), 105 (2.99), 170 (2.79). At q = (1/3, 1/3, 0), which stands for 7.4% of the zone: 41 (3.11), 64 (4.04), 135 (2.69). At q = (5/6, 1/6, 1/6), which stands for 11.1% of the zone: 114 (2.74), 120 (3.07), 175 (2.76). At X, which stands for 1.9% of the zone: 2 × 123 (2.74), 187 (2.74). At q = (2/3, 1/3, 0), which stands for 14.8% of the zone: 84 (3.07), 113 (3.16), 166 (2.72). At q = (5/6, 1/2, 1/6), which stands for 11.1% of the zone: 99 (2.95), 135 (2.95), 163 (2.89). At q = (1, 1/3, 0), which stands for 7.4% of the zone: 113 (3.04), 134 (2.85), 168 (2.81). Here q is in the reciprocal axes of the conventional cell.", "In DFT the crystal is stable at the wavevectors that were calculated, near the volume that zero-point motion gives it, and hasn't been tested elsewhere. The electrons are smeared by 0.25 eV, which can hide an instability that comes from states near the Fermi level. The crystal is stable throughout the zone in the learned potentials PET-OMAD, PET-MAD and PET-OMat, on structures that the potentials relaxed and DFT didn't. Left out are defects, melting and other changes of phase, and any anharmonicity beyond the modes' shift with strain."], "on_the_method": {"caveats": ["The wavevectors were chosen by the learned potentials PET-OMAD and PET-MAD, which give 9.1 and 13.4 × 10⁻⁶/K for the mean coefficient, on structures that the potentials relaxed and DFT didn't. In our tests such a set typically missed a denser one's mean coefficient by 1%, and one time in ten by 4%.", "For the middle third (112 cm⁻¹) those are 2.94 and 3.2, and for the highest (163 cm⁻¹) 2.78 and 3.0. In our test, a finer set of wavevectors typically moved such a parameter by under 0.1, but by up to 0.4, and a frequency by up to 6%."]}}, "run_times": {"this_calculation": ["The learned potential PET-OMAD, relaxation, and quasi-harmonic phonons in supercells (1-atom unit cell): 27 s on 4 vCPUs (AMD EPYC).", "The learned potential PET-MAD, relaxation, and quasi-harmonic phonons in supercells (1-atom unit cell): 44 s on 4 vCPUs (AMD EPYC).", "The learned potential PET-OMat, relaxation, and quasi-harmonic phonons in supercells (1-atom unit cell): 30 s on 4 vCPUs (AMD EPYC).", "r²SCAN single point, 30 runs: from 2 s (1 atom, 24×24×24 k-mesh) to 54 s (6 atoms, 288 k-points) on 4 vCPUs (AMD EPYC), summing to 12 min.", "Together these used 56 vCPU-minutes."]}}